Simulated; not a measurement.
{"formula": "Hg2CdO2(SO4)", "space_group": "P-1", "property": "Bader charges", "method": {"name": "r²SCAN, with Bader's analysis of the density", "program": "our DFT code", "known_error": "In our tests on over 100 crystals, our DFT code's and VASP's mean charges of an element differed by 0.01 e in the median, and by about 0.3 e at most, in perchlorates, where our DFT code's match a calculation with all the electrons."}, "notes": ["Sites are numbered by element in the order of the structure's list, and are given only where an element's atoms differ by 0.05 e or more.", "A Bader charge is not an oxidation state: in a salt it's usually smaller, and in an alloy it also counts how the atoms share the space.", "Our own script averages the atoms' charges, and gives any maximum of the density on a bond between two like atoms of a non-metal or metalloid to those atoms.", "The values leave out spin–orbit coupling.", "The remaining notes are on the crystal's structure and ground state.", "The gap of an oxide of Zn, Cd, In or tetravalent Sn in r²SCAN is often half the real one."], "structure": {"cell": {"a": 6.803, "b": 7.216, "c": 7.41, "alpha": 73.37, "beta": 66.46, "gamma": 63.3}, "sites": [["Hg", "2i", 0.1577, 0.3605, 0.2851], ["Hg", "2i", 0.3401, 0.6358, 0.7162], ["Cd", "2i", 0.3313, 0.1297, 0.7226], ["S", "2i", 0.2066, 0.8661, 0.195], ["O", "2i", 0.0352, 0.104, 0.6753], ["O", "2i", 0.1478, 0.4703, 0.7644], ["O", "2i", 0.2069, 0.0645, 0.0617], ["O", "2i", 0.3059, 0.691, 0.0806], ["O", "2i", 0.3439, 0.8203, 0.3274], ["O", "2i", 0.4508, 0.2015, 0.3636]], "relaxed_in": "r²SCAN", "starting_structure": "a measured one from the Crystallography Open Database"}, "values": {"mean_charges_e": {"Hg": 1.05, "Cd": 1.43, "S": 4.06, "O": -1.27}, "charges_of_unlike_sites_e": {"O1": -1.4, "O2": -0.97, "O3": -1.4, "O4": -1.41, "O5": -1.41, "O6": -1.0}, "mean_basin_volumes_Å3": {"Hg": 22.1, "Cd": 14.3, "S": 3.6, "O": 14.3}}, "ground_state": {"method": "r²SCAN", "program": "our DFT code", "energy_above_hull_meV_per_atom": 0, "magnetic_order": "none"}, "run_times": {"this_property": ["Our DFT code, r²SCAN single point with Bader charges (20 atoms, 150 k-points): 23 s on 16 vCPUs (AMD EPYC)."]}}